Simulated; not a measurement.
{"formula": "YCu4In", "space_group": "F-43m", "property": "surface energy and work function", "of": {"face": "(1 1 0)", "termination": "half a plane of Cu, with YCu2In at 1.27 Å beneath it as cut"}, "method": {"name": "r²SCAN on a slab", "program": "dft", "known_error": "In our r²SCAN tests, work functions were 0.2 eV too low on average and up to 0.7 (37 faces of 16 crystals), and five elements' mean surface energies within 21% of measurement; compounds' are untested."}, "notes": ["The surface stress is rough: in our test on one face of a metal, it went from 0.8 to 1.9 N/m with the mesh and the thickness.", "The cut leaves half of one plane on each side, and a face that ends in a whole plane can have very different values.", "The cut breaks 22.0 Cu–In (2.98 Å), 16.5 Cu–Cu (2.53 Å), 16.5 Y–Cu (2.98 Å) and 5.5 Y–In (3.11 Å) bonds per nm², for the two new faces together.", "The slab is bare and stoichiometric. A learned potential (PET-OMat) chose its cut and starting positions, from which r²SCAN relaxed it. A reconstruction may have been missed, and no other thickness was tried."], "caution": "The crystal's structure or ground state is in some doubt; see the notes after the results.", "values": {"surface_energy_J_per_m2": 1.56, "work_function_eV": 4.15, "tensile_surface_stress_averaged_over_directions_N_per_m": 1.4, "outer_atoms_move_out_from_slab_middle_A": {"Cu": -0.3}}, "structure": {"cell": {"a": 7.178}, "sites": [["Y", "4a", 0, 0, 0], ["Cu", "16e", 0.6246, 0.6246, 0.6246], ["In", "4c", 0.25, 0.25, 0.25]], "relaxed_in": "r²SCAN", "starting_structure": "a calculated one from the Materials Project", "slab": {"atoms": 30, "thickness_A": 12.7, "surface_cell": {"a": 5.08, "b": 7.18, "gamma": 90.0}}}, "ground_state": {"method": "r²SCAN", "program": "dft", "energy_above_hull_meV_per_atom": 0, "magnetic_order": "none"}, "notes_on_the_results": {"notes": ["Another cut of this face gives 1.6 J/m², as the mean of its two sides.", "The remaining notes are on the crystal's structure and ground state.", "The ground state's bands, in r²SCAN, touch or overlap only slightly, and that functional can close a real gap."]}, "run_times": {"this_property": ["The learned potential PET-OMat, first guess at the structure, which DFT may not use (6 atoms): 9 s on 4 vCPUs (Intel Xeon).", "The learned potential PET-OMat, screening and relaxations of candidate slabs, 4 runs (at most 112 atoms): from 37 s (1 face) to 1.9 min (7 faces) on 16 vCPUs, summing to 3.9 min.", "r²SCAN relaxation in a fixed cell, 6 runs (cell with vacuum): from 26 s (24 atoms, 64 k-points, 5 steps) to 89 s (30 atoms, 48 k-points, 5 steps) on 16 vCPUs (AMD EPYC), summing to 5.0 min.", "r²SCAN single point, 7 runs: from 29 s (24 atoms, 121 k-points, cell with vacuum) to 71 s (30 atoms, 88 k-points, cell with vacuum) on 16 vCPUs, summing to 5.6 min.", "r²SCAN single point, 3 runs (6 atoms): from 65 s (1,936 k-points) to 2.3 min (2,288 k-points) on 4 vCPUs (AMD EPYC), summing to 4.6 min.", "Together these used 4.2 vCPU-hours.", "These runs were for 6 cuts of its faces together."]}}